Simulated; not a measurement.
{"formula": "Mg3WO6", "space_group": "P2_1/c", "property": "lattice thermal conductivity", "of": {"temperature_K": 300}, "method": {"name": "harmonic phonons by finite displacements in r²SCAN", "program": "Our DFT code for the forces and phonopy 4.13 for the interpolation, with our own scripts for the force constants and sums", "known_error": "In our tests of r²SCAN, 11 of 136 crystals with a measured structure had an imaginary mode, and in 7 crystals whose lowest mode was at 20i to 73i cm⁻¹, VASP's lay within 9 cm⁻¹ of it."}, "notes": ["The values leave out spin–orbit coupling.", "The remaining notes are on the crystal's structure and ground state.", "In a wide-gap oxide of Ti, V, Nb, Ta, Mo or W, the gap in r²SCAN is typically 0 to 15% below the measured edge of absorption, by our tests."], "caution": "Some of these results are doubtful; see the notes after them.", "values": {"conductivity_W_per_m_K": null}, "structure": {"cell": {"a": 5.095, "b": 5.3, "c": 9.093, "beta": 123.81}, "sites": [["Mg", "2a", 0, 0, 0], ["Mg", "4e", 0.2287, 0.0527, 0.7363], ["W", "2d", 0.5, 0, 0.5], ["O", "4e", 0.1316, 0.1764, 0.4456], ["O", "4e", 0.2507, 0.6978, 0.4172], ["O", "4e", 0.3925, 0.074, 0.2636]], "relaxed_in": "r²SCAN", "starting_structure": "a calculated one from the Materials Project"}, "ground_state": {"method": "r²SCAN", "program": "our DFT code", "energy_above_hull_meV_per_atom": 62, "magnetic_order": "none"}, "notes_on_the_results": {"notes": ["No conductivity was calculated, since the Boltzmann equation needs every phonon to be real.", "There are imaginary modes at 1 of the 8 wavevectors that were calculated. The lowest calculated mode is 64i cm⁻¹ at Γ. It has 53% of its kinetic energy on O, 24% on Mg and 23% on W. O moves furthest. So the crystal would distort at 0 K, unless zero-point motion prevents it. Heat can make such a structure stable, which harmonic phonons can't show.", "The remaining notes are on the crystal's structure and ground state.", "Another structure of this formula, one from Alexandria in space group R-3, lies 29 meV per atom below the crystal."]}, "run_times": {"this_property": ["Our DFT code, r²SCAN single point, 37 runs (20 atoms, 64 k-points): 14 to 23 s each on 4 vCPUs (AMD EPYC), summing to 11 min.", "Our DFT code, r²SCAN single point, 109 runs (40 atoms, 32 k-points): 12 to 18 s each on 16 vCPUs (AMD EPYC), summing to 28 min.", "Our DFT code, r²SCAN DFPT permittivity and Born charges with their ground state (20 atoms, 54 k-points, further k-points of its own for the field's response): 38 s on 4 vCPUs (Intel Xeon 6975P-C).", "phonopy, phonon spectrum and thermal properties from given force constants (20 atoms): 15 s on 4 vCPUs (Intel Xeon).", "phonopy, phonon density of states from given force constants (20 atoms): 4 s on 4 vCPUs (Intel Xeon).", "Together these used 8.3 vCPU-hours."]}}